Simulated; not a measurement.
{"formula": "TiTaW4", "space_group": "Cmmm", "property": "optical response and colour of a metal", "method": {"name": "r²SCAN", "program": "dft", "known_error": "In our tests on 21 metals, its reflectance near 633 nm missed the measured one by 4 percentage points in the median, but by 19 to 28 in copper, TiN and AuAl₂, and in an earlier test by 38 in VN."}, "notes": ["The spectrum is that of independent particles, without local fields or spin–orbit coupling. The free electrons' damping isn't calculated, but taken as 0.1 eV. The transitions between bands are smeared by 0.1 eV, and their lifetimes, which would smooth peaks and dips, are left out.", "A reflectance is a flat surface's at normal incidence, and the colour is that of its mirror reflection in daylight. They and ε are means over polarisations. The film is free-standing and has that mean ε, and the sunlight is AM1.5G. The sphere is far smaller than the wavelength, and a value for a range is a mean over photon energy.", "The lowest plasmon is taken as the first energy at which ε₁ rises through zero with an ε₂ under 2, or under 5 if that zero is sharp. The strongest peak of energy loss can lie far higher. Over 8 eV ε₁ often grazes zero, so the plasmon can be many eV wide, and another zero could have counted. Its energy hasn't been tested against measurement."], "values": {"unscreened_plasma_energy_of_free_electrons_eV": 5.91, "least_unscreened_plasma_energy_over_polarisations_eV": 4.57, "polarisation_of_plasmon_and_onset": "along c", "lowest_plasmon_eV": 15.33, "interband_onset_eV": null, "reflectance_percent": {"450 nm": 52, "550 nm": 55, "633 nm": 57, "650 nm": 58}, "permittivity_at_633_nm": {"ε1": 0.02, "ε2": 25}, "interband_ε2": {"0.5 eV": 47, "0.75 eV": 34, "1 eV": 37, "1.25 eV": 39, "1.5 eV": 30, "2 eV": 24, "3 eV": 21, "5 eV": 25}, "colour_CIELAB": {"L*": 79, "a*": 1, "b*": 2, "C*": 2}, "sunlight_absorbed_by_an_opaque_piece_percent": 38, "daylight_through_a_10_nm_film_percent": 19, "width_of_hyperbolic_range_eV": 0.0, "absorption_of_a_small_sphere_in_water_um2_per_um3": {"400 to 700 nm": 11, "700 to 1350 nm": 4.3}, "mean_interband_ε2_from_800_to_2500_nm": 36}, "structure": {"cell": {"a": 4.483, "b": 9.654, "c": 4.49}, "sites": [["Ti", "2a", 0, 0, 0], ["Ta", "2c", 0.5, 0, 0.5], ["W", "4i", 0, 0.3271, 0], ["W", "4j", 0, 0.171, 0.5]], "relaxed_in": "r²SCAN", "starting_structure": "a calculated one from the Alexandria database"}, "ground_state": {"method": "r²SCAN", "program": "dft", "energy_above_hull_meV_per_atom": 14, "magnetic_order": "none"}, "notes_on_the_results": {"notes": ["The free electrons' plasma energy is 5.91 eV (6.3 along a, 4.6 along b and 6.7 along c). The plasmon is given for light polarised along c, where the crystal conducts best. That polarisation's ε₁ first rises through zero at 1.90 eV, but with an ε₂ of 24 that is too damped to count as a plasmon. The lowest zero that is sharp, or has little loss, is the plasmon at 15.33 eV.", "Up to 8 eV, the mean ε₂ of the transitions between bands has a local peak of 25 at 5.0 eV. For light polarised along c, the ε₂ of the transitions between bands is already over 1 at 0.3 eV, the lowest energy that is looked at, so no onset is given. A clear window, in which it stays under 1 just above the plasmon, is looked for only where the plasmon lies under 5 eV.", "At 633 nm, by axis, ε is −0.17 + 24i along a, −0.23 + 27i along b and 0.46 + 24i along c. Depending on the polarisation, it reflects 57% along a, 59% along b and 56% along c, a contrast of 3 points.", "Between 0.5 and 5 eV, a small sphere of it in water absorbs with its most prominent peak at 3.84 eV, where its cross-section for each volume is 25 μm² per μm³ and ε is 1.4 + 14i for the polarisation that absorbs most. The sphere's plasmon needs ε₁ near −3.5 and a small ε₂.", "From 3.46 eV to 3.66 eV, ε₁ is negative for one polarisation and positive for another, and that is the widest of several such stretches. But to count as hyperbolic it has to be larger in size than ε₂ in both, and no such range is 0.05 eV wide. Within that stretch it comes nearest at 3.52 eV, where ε is −0.42 + 17i along a, 0.45 + 16i along b and −0.17 + 17i along c."]}, "run_times": {"this_property": ["r²SCAN single point with independent-particle optics (6 atoms, 640 k-points, 320-point k-mesh for the optics, 102 bands, k·p interpolation between the k-points): 93 s on 4 vCPUs (AMD EPYC)."]}}